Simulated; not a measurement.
{"formula": "SrB4O7", "space_group": "Pmn2_1", "property": "relaxed structure and ground state", "method": {"name": "r²SCAN+D3", "program": "dft", "in_general": "The crystal is relaxed with density functional theory in a plane-wave PAW code, using r²SCAN+D3, with spin. That is r²SCAN, a meta-GGA functional, with the D3(BJ) correction for dispersion forces. DFT starts from a learned potential's guess (PET-MAD or PET-OMat) where that lies near the starting structure, and from the starting structure too where the guess goes far. A few collinear magnetic orders are tried wherever a moment survives, and the relaxation keeps the starting symmetry unless such an order lowers it. All this is at 0 K, for perfectly ordered crystals, without zero-point energy, spin–orbit coupling or a Hubbard U. D3 adds an attraction between pairs of atoms, whose strength goes by their elements and their numbers of neighbours. It is used with Becke–Johnson damping and without its three-body term. D4 has one, but its pair terms differ too, since they depend on charges and have other fitted numbers. In the binding between layers, chains or molecules, that difference outweighed the triples in about half of 38 crystals that we compared. For some elements the pairs' strength can change abruptly with the number of neighbours, which put steps of up to 75 meV per atom in the energies of their measured crystals as we scaled the cells. Such steps turned up with Cr, Mn, Fe, Co, Ni, Ge, Mo, Tc, Ru, Pd, In, Sn, W, Re, Tl and Pb, though seldom with some of them."}, "values": {"volume_Å3_per_atom": 8.31, "density_g_per_cm3": 4.05, "formation_energy_eV_per_atom": -2.858, "band_gap_eV": 8.07, "least_direct_gap_eV": 8.44, "magnetic_order": "none"}, "structure": {"cell": {"a": 10.684, "b": 4.416, "c": 4.226}, "sites": [["Sr", "2a", 0, 0.2111, 0], ["B", "4b", 0.1216, 0.6738, 0.4682], ["B", "4b", 0.2491, 0.8216, 0.9924], ["O", "2a", 0, 0.7742, 0.5741], ["O", "4b", 0.1353, 0.7251, 0.131], ["O", "4b", 0.1408, 0.3563, 0.5404], ["O", "4b", 0.2229, 0.8671, 0.6348]], "relaxed_in": "r²SCAN+D3", "starting_structure": "a measured one from the Crystallography Open Database", "before_relaxation": {"space_group": "Pmn2_1", "cell": {"a": 10.724, "b": 4.447, "c": 4.239}, "sites": [["Sr", "2a", 0, 0.212, 0], ["B", "4b", 0.122, 0.674, 0.469], ["B", "4b", 0.249, 0.821, 0.995], ["O", "2a", 0, 0.774, 0.576], ["O", "4b", 0.135, 0.726, 0.132], ["O", "4b", 0.141, 0.357, 0.541], ["O", "4b", 0.223, 0.868, 0.636]]}}, "measured": ["Measured at an unlisted temperature: a = 10.724 Å, b = 4.447 Å and c = 4.239 Å (Gaodeng Xuexiao Huaxue Xuebao 22, 154, 2001; COD 1532016). The relaxed volume is 1.4% smaller. In the measured cell, the relaxed fractional coordinates put every atom within 0.01 Å of its measured place."], "notes_on_the_results": {"notes": ["Relaxed SrB₄O₇: space group Pmn2_1, 24 atoms in the primitive cell, 8.31 Å³ per atom, 4.05 g/cm³", "Neighbours: Sr has 13 O at 2.54 to 3.10 Å [2 more O at 3.22 Å]. B1 and B2 have 4 O at 1.41 to 1.55 Å. O1 has 2 B at 1.44 Å (128° apart) and 3 Sr (1 at 2.64, 1 at 3.07 and 1 at 3.10 Å). O2 and O3 have 2 B at 1.41 to 1.45 Å (123 to 128° apart) and 2 Sr at 2.54 to 2.81 Å. O4 has 3 B (1 at 1.53 and 2 at 1.55 Å) and 1 Sr at 3.03 Å. The shortest Sr–B distance is 3.13 Å.", "Formation energy: −2.858 eV per atom, from fcc Sr (space group Fm-3m, ferromagnetic in r²SCAN+D3, unlike the real metal; the moments lower it by about 8 meV per atom), α-rhombohedral B (space group R-3m) and O₂ molecules.", "Magnetism: no moments survive from a start with parallel spins.", "Band gap (r²SCAN+D3): 8.07 eV, indirect, from a point near k = (0, 0.5, 0.41) to Γ. The least direct gap is 8.44 eV, at Γ. Here k is in the reciprocal axes of the conventional cell."]}, "run_times": {"this_calculation": ["r²SCAN+D3 single point, 2 runs (24 atoms): 19 s (196 k-points) and 24 s (60 k-points, spin-polarised) on 4 vCPUs (AMD EPYC).", "r²SCAN+D3 relaxation (24 atoms, 60 k-points, 6 steps): 6 s on 16 vCPUs (AMD EPYC).", "r²SCAN+D3 single point with band energies (24 atoms, 60 k-points, bands at 80 k-points): 9 s on 16 vCPUs (AMD EPYC).", "r²SCAN+D3 single point with band energies (24 atoms, 60 k-points, bands at 25 k-points): 19 s on 4 vCPUs (AMD EPYC).", "s-dftd3, D3 dispersion energies at several volumes (24 atoms): 1 s on 4 vCPUs (AMD EPYC).", "Together these used 8.2 vCPU-minutes."]}}